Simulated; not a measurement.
{"material": "TaRh₃ on Si(111)", "family": "metallic compounds on silicon and germanium", "design": {"semiconductor": "Si", "face": "(111)", "contact": "TaRh3"}, "name": "TaRh₃ on Si(111)", "semiconductor": "Si", "semiconductor_face": "(111)", "contact": "TaRh3", "contact_structure": "relaxed from COD 1537859", "contact_space_group": "Pm-3m", "spin": "none, so any magnetic order is left out", "terminating_element": null, "segregated_element": null, "method": "Periodic cells of alternating semiconductor and contact, each with two interfaces and its own orientation of the contact, which takes the strain. The learned potential PET-MAD chose each cell's endings and arrangement. Our DFT code then relaxed all but the semiconductor's middle in r²SCAN (PAW, 480 eV). A barrier joins r²SCAN's Fermi level to the bulk's HSE06 band edges through the electrostatic potential in that middle, with spin–orbit coupling in the valence edge. It and the interface energy are means of the cell's two interfaces. The interface energy is against the bulk semiconductor and the strained contact, whose strain energy is the learned potential's, at the chemical potentials given, which are in the middle of any range that is left free, and against the pure element for any added atoms. That with no reservoir has each cell at the potentials that favour it least, of those that the two crystals allow. A relaxation has settled once its forces are under 0.12 eV/Å and the next step promises under 0.03 eV, or once they are under 0.35 eV/Å and two steps have gained under 0.03 eV.", "check_against_measurements": {"summary": "This method failed its comparison with measurements on such contacts. Against published barriers of 12 compound contacts on Si and Ge, half of them sputtered nitrides and most with one reading, it was 0.30 eV off (root mean square). The difference between two contacts was 0.36 eV off, which is worse than the 0.26 eV of predicting none, and had the right sign in only 7 of 18 pairs that differ by 0.2 eV or more. Three of the nitrides, including the worst miss, had an amorphous layer at the interface, which the calculation lacks, but it fails without them too. SiGe and interface energies are unchecked. So these values are this method's, and aren't known to be a real contact's.", "properties": {}}, "notes": ["every interface is clean and at 0 K; the search lets the outer 3 to 4 Å of each crystal mix, which for a reactive metal can take up most or all of the contact, as that may be only 11 Å thick", "the search is short and can miss the lowest arrangement, and the barriers have no image lowering or band bending", "the k-mesh is shifted to leave out the zone's centre, so states at a band's very edge aren't sampled; a negative barrier means that the Fermi level lies in the band, and its size is rough", "VASP supplied the band edges' small steps from the k-mesh to the true extrema, and the spin–orbit shift"], "caution": "Some of these results are doubtful; see the notes after them.", "electron_barrier_eV": 0.62, "hole_barrier_eV": 0.5, "hse06_band_gap_eV": 1.12, "interface_energy_J_per_m2": -1.37, "interface_energy_with_no_reservoir_J_per_m2": -1.0, "values_are": "means over the cells", "cells_without_a_result": 0, "barrier_standard_error_eV": 0.16, "barrier_standard_error_is": "from the difference between a cell's two interfaces", "chemical_potentials_against_the_elements_eV": {"Si": 0.0, "Ta": -1.3, "Rh": -0.43}, "cells": [{"contact_face": "(111)", "contact_strains_percent": [5.6, 5.6], "area_angstrom2": 115.3, "formula": "Rh87Si137Ta28", "electron_barrier_eV": 0.63, "hole_barrier_eV": 0.49, "interface_energy_J_per_m2": 0.22, "depth_of_the_deepest_atom_whose_bonding_differs_from_the_bulks_angstrom": 3.9, "k_mesh": [4, 4, 1], "largest_force_eV_per_angstrom": 0.161, "relaxation_settled": true, "thickest_mixed_layer_angstrom": 3.6, "contact_atoms": 115, "contact_atoms_over_3.6_angstrom_from_the_semiconductors": 72, "structure_from_the_learned_potential": {"lattice_angstrom": [[11.539, 0.0, 0.0], [-5.77, 9.993, 0.0], [-4.59, -1.209, 38.039]], "species": ["Ta", "Ta", "Ta", "Ta", "Rh", "Rh", "Rh", "Rh", "Rh", "Rh", "Rh", "Rh", "Rh", "Rh", "Rh", "Rh", "Ta", "Ta", "Ta", "Ta", "Rh", "Rh", "Rh", "Rh", "Rh", "Rh", "Rh", "Rh", "Rh", "Rh", "Rh", "Rh", "Si", "Si", "Si", "Si", "Si", "Si", "Si", "Si", "Si", "Si", "Si", "Si", "Si", "Si", "Rh", "Rh", "Si", "Si", "Si", "Si", "Si", "Si", "Si", "Si", "Si", "Si", "Si", "Si", "Si", "Si", "Si", "Si", "Si", "Si", "Si", "Si", "Si", "Si", "Si", "Si", "Si", "Si", "Si", "Si", "Si", "Si", "Si", "Si", "Si", "Si", "Si", "Si", "Si", "Si", "Si", "Si", "Si", "Si", "Si", "Si", "Si", "Si", "Si", "Si", "Si", "Si", "Si", "Si", "Si", "Si", "Si", "Si", "Si", "Si", "Si", "Si", "Si", "Si", "Si", "Si", "Si", "Si", "Si", "Si", "Si", "Si", "Si", "Si", "Si", "Si", "Si", "Si", "Si", "Si", "Si", "Si", "Si", "Si", "Si", "Si", "Si", "Si", "Si", "Si", "Si", "Si", "Si", "Si", "Si", "Si", "Si", "Si", "Si", "Si", "Si", "Si", "Si", "Si", "Si", "Si", "Si", "Si", "Si", "Si", "Rh", "Rh", "Si", "Si", "Rh", "Si", "Si", "Si", "Si", "Si", "Si", "Si", "Si", "Si", "Si", "Rh", "Rh", "Rh", "Rh", "Rh", "Rh", "Rh", "Ta", "Ta", "Rh", "Ta", "Rh", "Ta", "Rh", "Si", "Si", "Si", "Rh", "Rh", "Rh", "Rh", "Rh", "Rh", "Rh", "Rh", "Rh", "Rh", "Rh", "Rh", "Ta", "Ta", "Ta", "Ta", "Rh", "Rh", "Rh", "Rh", "Rh", "Rh", "Rh", "Rh", "Rh", "Rh", "Rh", "Rh", "Ta", "Ta", "Ta", "Ta", "Rh", "Rh", "Rh", "Rh", "Rh", "Rh", "Rh", "Rh", "Rh", "Rh", "Rh", "Rh", "Ta", "Ta", "Ta", "Ta", "Rh", "Rh", "Rh", "Rh", "Rh", "Rh", "Rh", "Rh", "Rh", "Rh", "Rh", "Rh", "Ta", "Ta", "Ta", "Ta"], "cartesian_positions_angstrom": [[1.239, 0.936, -14.627], [4.118, 5.91, -14.588], [-1.684, 5.958, -14.55], [6.98, 0.95, -14.548], [5.544, 8.392, -14.657], [9.883, 0.905, -14.664], [-0.212, 3.4, -14.618], [2.698, 8.403, -14.625], [1.277, 5.898, -14.597], [2.712, 3.442, -14.561], [-3.069, 8.446, -14.547], [6.98, 5.871, -14.544], [8.44, 3.384, -14.525], [-0.222, 8.421, -14.522], [4.132, 0.899, -14.501], [5.569, 3.421, -14.461], [6.97, 7.608, -12.655], [1.289, 7.557, -12.626], [9.984, 2.486, -12.583], [4.057, 2.563, -12.514], [11.297, 0.092, -12.516], [-0.225, 5.079, -12.464], [8.481, 0.081, -12.457], [1.202, 2.632, -12.446], [4.143, 7.617, -12.404], [8.454, 5.05, -12.31], [-1.688, 7.592, -12.217], [2.661, 5.114, -12.231], [7.076, 2.57, -12.204], [-0.182, 10.014, -12.185], [2.558, 0.12, -12.208], [5.581, 5.084, -12.08], [7.217, 0.826, -10.631], [0.647, 1.224, -10.664], [4.066, 6.118, -10.617], [-1.568, 5.787, -10.618], [5.476, 8.693, -10.595], [7.178, 6.068, -10.539], [2.338, 3.416, -10.53], [2.847, 8.592, -10.579], [-3.306, 8.435, -10.497], [1.026, 5.705, -10.542], [-0.046, 8.2, -10.498], [4.072, 0.798, -10.516], [5.539, 3.266, -10.487], [8.611, 3.41, -10.488], [-0.49, 3.385, -10.244], [9.859, 0.699, -10.049], [-0.006, 6.74, -8.463], [7.664, 0.068, -8.352], [0.045, -0.008, -8.346], [3.85, 6.636, -8.303], [-3.831, 6.653, -8.301], [3.866, 0.065, -8.272], [9.606, 3.322, -8.248], [1.939, 3.358, -8.22], [5.769, 3.36, -8.172], [1.915, 7.802, -7.535], [-0.002, 4.518, -7.512], [5.779, 7.758, -7.497], [-1.907, 7.803, -7.49], [9.619, 1.107, -7.485], [1.928, 1.13, -7.47], [7.71, 4.462, -7.43], [5.772, 1.141, -7.415], [3.848, 4.461, -7.412], [7.693, 4.442, -5.104], [5.77, 7.773, -5.104], [9.616, 1.11, -5.104], [0.0, 4.442, -5.104], [-1.923, 7.773, -5.104], [1.923, 1.11, -5.104], [3.846, 4.442, -5.104], [1.923, 7.773, -5.104], [5.77, 1.11, -5.104], [-1.923, 5.552, -4.318], [-3.846, 8.883, -4.318], [0.0, 2.221, -4.318], [1.923, 5.552, -4.318], [0.0, 8.883, -4.318], [3.846, 2.221, -4.318], [5.77, 5.552, -4.318], [3.846, 8.883, -4.318], [7.693, 2.221, -4.318], [-1.923, 5.552, -1.963], [-3.846, 8.883, -1.963], [0.0, 2.221, -1.963], [1.923, 5.552, -1.963], [0.0, 8.883, -1.963], [3.846, 2.221, -1.963], [5.77, 5.552, -1.963], [3.846, 8.883, -1.963], [7.693, 2.221, -1.963], [0.0, 6.662, -1.178], [-1.923, 9.993, -1.178], [1.923, 3.331, -1.178], [3.846, 6.662, -1.178], [1.923, 9.993, -1.178], [5.77, 3.331, -1.178], [-3.846, 6.662, -1.178], [0.0, 0.0, -1.178], [-1.923, 3.331, -1.178], [0.0, 6.662, 1.178], [-1.923, 9.993, 1.178], [1.923, 3.331, 1.178], [3.846, 6.662, 1.178], [1.923, 9.993, 1.178], [5.77, 3.331, 1.178], [-3.846, 6.662, 1.178], [5.77, 9.993, 1.178], [-1.923, 3.331, 1.178], [1.923, 7.773, 1.963], [5.77, 1.11, 1.963], [3.846, 4.442, 1.963], [5.77, 7.773, 1.963], [9.616, 1.11, 1.963], [7.693, 4.442, 1.963], [-1.923, 7.773, 1.963], [1.923, 1.11, 1.963], [0.0, 4.442, 1.963], [1.923, 7.773, 4.318], [5.77, 1.11, 4.318], [3.846, 4.442, 4.318], [5.77, 7.773, 4.318], [9.616, 1.11, 4.318], [7.693, 4.442, 4.318], [-1.923, 7.773, 4.318], [1.923, 1.11, 4.318], [0.0, 4.442, 4.318], [3.846, 8.883, 5.104], [7.693, 2.221, 5.104], [5.77, 5.552, 5.104], [-3.846, 8.883, 5.104], [0.0, 2.221, 5.104], [-1.923, 5.552, 5.104], [0.0, 8.883, 5.104], [3.846, 2.221, 5.104], [1.923, 5.552, 5.104], [-1.789, 5.608, 7.421], [3.798, 2.188, 7.418], [-3.87, 8.884, 7.442], [-0.047, 8.926, 7.461], [3.804, 8.952, 7.475], [5.7, 5.53, 7.5], [1.944, 5.597, 7.496], [7.696, 2.294, 7.498], [0.018, 2.256, 7.531], [7.714, 6.609, 7.961], [-1.909, 3.415, 8.23], [-5.774, 9.986, 8.262], [3.775, 0.007, 8.291], [7.623, 0.009, 8.302], [3.838, 6.767, 8.324], [0.087, 6.767, 8.346], [5.644, 3.29, 8.322], [1.981, 3.349, 8.349], [7.059, 1.843, 9.828], [0.767, 1.518, 10.081], [-3.358, 6.091, 10.122], [-0.886, 3.185, 10.435], [0.944, 7.348, 10.583], [3.466, 7.372, 10.614], [5.515, 9.463, 10.628], [3.511, 0.44, 10.62], [8.242, 3.784, 10.65], [4.947, 2.614, 10.637], [-1.495, 7.393, 10.812], [2.385, 3.161, 10.745], [0.243, 5.182, 10.804], [1.866, 9.734, 10.788], [6.328, 7.263, 10.934], [3.774, 9.28, 12.211], [6.817, 2.917, 12.326], [3.781, 3.842, 12.48], [-2.133, 8.823, 12.517], [2.33, 1.352, 12.515], [4.789, 6.653, 12.53], [-1.916, 3.642, 12.593], [5.3, 0.814, 12.651], [-0.298, 1.342, 12.666], [-4.853, 8.849, 12.663], [2.24, 6.076, 12.685], [0.929, 3.802, 12.603], [-3.384, 6.285, 12.776], [-0.591, 6.376, 12.743], [0.962, 8.56, 12.758], [8.463, 1.311, 12.875], [5.788, 4.728, 13.297], [2.433, 7.948, 14.58], [6.833, 0.578, 14.714], [3.83, 0.565, 14.755], [-1.936, 5.468, 14.816], [9.679, 0.557, 14.774], [0.981, 0.567, 14.803], [-3.35, 8.043, 14.796], [5.332, 2.944, 14.768], [-0.44, 2.987, 14.804], [3.85, 5.465, 14.818], [6.866, 5.693, 14.98], [0.961, 5.472, 14.836], [5.26, 8.19, 14.807], [2.396, 3.077, 14.804], [8.17, 3.192, 14.92], [-0.629, 8.115, 14.905], [6.73, 7.317, 17.023], [9.612, 2.209, 16.949], [0.982, 7.228, 16.899], [3.848, 2.212, 16.949], [3.86, 7.216, 16.917], [6.756, 2.184, 16.95], [-1.91, 7.193, 16.972], [0.979, 2.199, 16.982], [5.318, 9.724, 16.99], [8.222, 4.697, 17.043], [-0.458, 9.715, 16.944], [2.425, 4.704, 16.997], [2.414, 9.612, 16.936], [5.246, 4.598, 17.011], [-3.366, 9.664, 17.016], [-0.478, 4.626, 17.011], [3.856, 8.868, 19.12], [6.732, 3.853, 19.153], [-1.911, 8.877, 19.133], [0.978, 3.852, 19.146], [0.994, 8.862, 19.097], [3.854, 3.868, 19.148], [-4.818, 8.908, 19.183], [-1.894, 3.836, 19.162], [8.207, 1.348, 19.109], [5.29, 6.369, 19.128], [2.409, 1.374, 19.139], [-0.438, 6.357, 19.1], [5.283, 1.42, 19.145], [2.409, 6.408, 19.12], [-0.469, 1.412, 19.165], [-3.39, 6.426, 19.188], [6.743, 0.543, 21.251], [3.848, 5.539, 21.319], [0.976, 0.559, 21.354], [-1.897, 5.534, 21.281], [3.838, 0.558, 21.293], [0.982, 5.509, 21.287], [9.649, 0.534, 21.311], [6.734, 5.541, 21.312], [5.275, 3.05, 21.321], [2.436, 8.036, 21.283], [-0.433, 3.047, 21.342], [-3.362, 8.049, 21.317], [2.414, 3.003, 21.3], [-0.467, 8.008, 21.216], [8.187, 3.0, 21.25], [5.294, 8.012, 21.271]]}, "structure_relaxed_in_r2scan": {"lattice_angstrom": [[11.539, 0.0, 0.0], [-5.77, 9.993, 0.0], [-4.512, -1.285, 38.078]], "species": ["Ta", "Ta", "Ta", "Ta", "Rh", "Rh", "Rh", "Rh", "Rh", "Rh", "Rh", "Rh", "Rh", "Rh", "Rh", "Rh", "Ta", "Ta", "Ta", "Ta", "Rh", "Rh", "Rh", "Rh", "Rh", "Rh", "Rh", "Rh", "Rh", "Rh", "Rh", "Rh", "Si", "Si", "Si", "Si", "Si", "Si", "Si", "Si", "Si", "Si", "Si", "Si", "Si", "Si", "Rh", "Rh", "Si", "Si", "Si", "Si", "Si", "Si", "Si", "Si", "Si", "Si", "Si", "Si", "Si", "Si", "Si", "Si", "Si", "Si", "Si", "Si", "Si", "Si", "Si", "Si", "Si", "Si", "Si", "Si", "Si", "Si", "Si", "Si", "Si", "Si", "Si", "Si", "Si", "Si", "Si", "Si", "Si", "Si", "Si", "Si", "Si", "Si", "Si", "Si", "Si", "Si", "Si", "Si", "Si", "Si", "Si", "Si", "Si", "Si", "Si", "Si", "Si", "Si", "Si", "Si", "Si", "Si", "Si", "Si", "Si", "Si", "Si", "Si", "Si", "Si", "Si", "Si", "Si", "Si", "Si", "Si", "Si", "Si", "Si", "Si", "Si", "Si", "Si", "Si", "Si", "Si", "Si", "Si", "Si", "Si", "Si", "Si", "Si", "Si", "Si", "Si", "Si", "Si", "Si", "Si", "Si", "Si", "Si", "Si", "Rh", "Rh", "Si", "Si", "Rh", "Si", "Si", "Si", "Si", "Si", "Si", "Si", "Si", "Si", "Si", "Rh", "Rh", "Rh", "Rh", "Rh", "Rh", "Rh", "Ta", "Ta", "Rh", "Ta", "Rh", "Ta", "Rh", "Si", "Si", "Si", "Rh", "Rh", "Rh", "Rh", "Rh", "Rh", "Rh", "Rh", "Rh", "Rh", "Rh", "Rh", "Ta", "Ta", "Ta", "Ta", "Rh", "Rh", "Rh", "Rh", "Rh", "Rh", "Rh", "Rh", "Rh", "Rh", "Rh", "Rh", "Ta", "Ta", "Ta", "Ta", "Rh", "Rh", "Rh", "Rh", "Rh", "Rh", "Rh", "Rh", "Rh", "Rh", "Rh", "Rh", "Ta", "Ta", "Ta", "Ta", "Rh", "Rh", "Rh", "Rh", "Rh", "Rh", "Rh", "Rh", "Rh", "Rh", "Rh", "Rh", "Ta", "Ta", "Ta", "Ta"], "cartesian_positions_angstrom": [[1.162, 0.987, -14.65], [4.044, 5.963, -14.631], [-1.691, 6.042, -14.622], [6.926, 0.989, -14.599], [5.447, 8.411, -14.675], [9.763, 0.913, -14.712], [-0.323, 3.448, -14.628], [2.635, 8.44, -14.656], [1.185, 5.887, -14.644], [2.587, 3.462, -14.579], [-3.168, 8.511, -14.515], [6.82, 5.839, -14.61], [8.309, 3.398, -14.569], [-0.356, 8.486, -14.54], [4.009, 0.917, -14.486], [5.471, 3.428, -14.471], [6.897, 7.518, -12.688], [1.171, 7.553, -12.714], [9.833, 2.469, -12.631], [3.936, 2.577, -12.538], [11.203, 0.132, -12.592], [-0.299, 5.108, -12.481], [8.408, 0.098, -12.492], [1.096, 2.692, -12.457], [4.073, 7.648, -12.405], [8.42, 5.137, -12.494], [-1.792, 7.667, -12.167], [2.575, 5.164, -12.258], [7.018, 2.625, -12.229], [-0.248, 10.027, -12.205], [2.45, 0.145, -12.148], [5.533, 5.054, -12.124], [7.175, 0.867, -10.679], [0.573, 1.23, -10.736], [4.05, 6.124, -10.658], [-1.623, 5.845, -10.665], [5.504, 8.734, -10.686], [7.198, 5.791, -10.545], [1.979, 3.616, -10.502], [2.761, 8.618, -10.63], [-3.542, 8.344, -10.441], [0.945, 5.857, -10.585], [0.009, 8.294, -10.476], [4.032, 0.806, -10.535], [5.475, 3.242, -10.508], [8.423, 3.644, -10.555], [-0.722, 3.345, -10.355], [9.864, 0.545, -9.944], [0.025, 6.755, -8.428], [7.674, 0.065, -8.401], [0.037, -0.033, -8.303], [3.867, 6.642, -8.319], [-3.788, 6.715, -8.356], [3.883, 0.064, -8.285], [9.645, 3.354, -8.254], [1.934, 3.382, -8.194], [5.78, 3.368, -8.192], [1.944, 7.826, -7.512], [0.009, 4.54, -7.46], [5.8, 7.753, -7.484], [-1.88, 7.814, -7.473], [9.628, 1.138, -7.486], [1.93, 1.131, -7.485], [7.721, 4.493, -7.462], [5.786, 1.145, -7.427], [3.856, 4.466, -7.416], [7.693, 4.442, -5.104], [5.77, 7.773, -5.104], [9.616, 1.11, -5.104], [0.0, 4.442, -5.104], [-1.923, 7.773, -5.104], [1.923, 1.11, -5.104], [3.846, 4.442, -5.104], [1.923, 7.773, -5.104], [5.77, 1.11, -5.104], [-1.923, 5.552, -4.318], [-3.846, 8.883, -4.318], [0.0, 2.221, -4.318], [1.923, 5.552, -4.318], [0.0, 8.883, -4.318], [3.846, 2.221, -4.318], [5.77, 5.552, -4.318], [3.846, 8.883, -4.318], [7.693, 2.221, -4.318], [-1.923, 5.552, -1.963], [-3.846, 8.883, -1.963], [0.0, 2.221, -1.963], [1.923, 5.552, -1.963], [0.0, 8.883, -1.963], [3.846, 2.221, -1.963], [5.77, 5.552, -1.963], [3.846, 8.883, -1.963], [7.693, 2.221, -1.963], [0.0, 6.662, -1.178], [-1.923, 9.993, -1.178], [1.923, 3.331, -1.178], [3.846, 6.662, -1.178], [1.923, 9.993, -1.178], [5.77, 3.331, -1.178], [-3.846, 6.662, -1.178], [0.0, 0.0, -1.178], [-1.923, 3.331, -1.178], [0.0, 6.662, 1.178], [-1.923, 9.993, 1.178], [1.923, 3.331, 1.178], [3.846, 6.662, 1.178], [1.923, 9.993, 1.178], [5.77, 3.331, 1.178], [-3.846, 6.662, 1.178], [5.77, 9.993, 1.178], [-1.923, 3.331, 1.178], [1.923, 7.773, 1.963], [5.77, 1.11, 1.963], [3.846, 4.442, 1.963], [5.77, 7.773, 1.963], [9.616, 1.11, 1.963], [7.693, 4.442, 1.963], [-1.923, 7.773, 1.963], [1.923, 1.11, 1.963], [0.0, 4.442, 1.963], [1.923, 7.773, 4.318], [5.77, 1.11, 4.318], [3.846, 4.442, 4.318], [5.77, 7.773, 4.318], [9.616, 1.11, 4.318], [7.693, 4.442, 4.318], [-1.923, 7.773, 4.318], [1.923, 1.11, 4.318], [0.0, 4.442, 4.318], [3.846, 8.883, 5.104], [7.693, 2.221, 5.104], [5.77, 5.552, 5.104], [-3.846, 8.883, 5.104], [0.0, 2.221, 5.104], [-1.923, 5.552, 5.104], [0.0, 8.883, 5.104], [3.846, 2.221, 5.104], [1.923, 5.552, 5.104], [-1.765, 5.652, 7.428], [3.817, 2.21, 7.416], [-3.867, 8.932, 7.457], [-0.016, 8.948, 7.459], [3.845, 8.971, 7.485], [5.718, 5.526, 7.504], [1.968, 5.615, 7.486], [7.741, 2.324, 7.462], [0.042, 2.287, 7.484], [7.715, 6.653, 7.965], [-1.873, 3.451, 8.224], [-5.756, 10.069, 8.3], [3.806, 0.027, 8.299], [7.668, 0.045, 8.268], [3.867, 6.777, 8.322], [0.127, 6.792, 8.368], [5.676, 3.286, 8.311], [1.991, 3.372, 8.33], [7.108, 1.891, 9.762], [0.722, 1.542, 10.24], [-3.287, 6.088, 10.112], [-0.913, 3.179, 10.476], [1.012, 7.334, 10.649], [3.517, 7.288, 10.623], [5.502, 9.442, 10.649], [3.582, 0.436, 10.645], [8.233, 3.797, 10.67], [4.974, 2.542, 10.625], [-1.441, 7.379, 10.831], [2.487, 3.071, 10.683], [0.268, 5.171, 10.748], [1.867, 9.73, 10.772], [6.358, 7.273, 10.893], [3.757, 9.188, 12.217], [6.816, 2.862, 12.298], [3.775, 3.773, 12.472], [-2.101, 8.795, 12.534], [2.355, 1.266, 12.568], [4.895, 6.576, 12.527], [-1.949, 3.607, 12.612], [5.242, 0.831, 12.741], [-0.338, 1.282, 12.722], [-4.861, 8.796, 12.682], [2.248, 6.034, 12.707], [0.904, 3.693, 12.479], [-3.411, 6.291, 12.78], [-0.59, 6.272, 12.726], [0.951, 8.57, 12.757], [8.399, 1.215, 12.911], [5.767, 4.616, 13.362], [2.405, 7.905, 14.591], [6.799, 0.476, 14.742], [3.771, 0.47, 14.81], [-1.97, 5.411, 14.802], [9.648, 0.467, 14.79], [0.959, 0.48, 14.805], [-3.362, 7.964, 14.791], [5.281, 2.807, 14.756], [-0.466, 2.946, 14.786], [3.82, 5.416, 14.79], [6.829, 5.628, 15.013], [0.95, 5.367, 14.801], [5.205, 8.12, 14.806], [2.356, 2.999, 14.791], [8.125, 3.142, 14.941], [-0.685, 8.018, 14.923], [6.718, 7.299, 17.013], [9.611, 2.149, 16.947], [0.963, 7.145, 16.887], [3.833, 2.173, 16.97], [3.834, 7.142, 16.916], [6.736, 2.103, 16.944], [-1.944, 7.128, 16.993], [0.946, 2.132, 16.987], [5.307, 9.681, 17.004], [8.218, 4.621, 17.047], [-0.467, 9.644, 16.96], [2.425, 4.643, 17.0], [2.412, 9.507, 16.966], [5.21, 4.505, 17.027], [-3.39, 9.572, 17.046], [-0.501, 4.524, 17.014], [3.847, 8.806, 19.139], [6.721, 3.8, 19.164], [-1.919, 8.83, 19.147], [0.962, 3.799, 19.156], [0.97, 8.791, 19.112], [3.826, 3.827, 19.175], [-4.845, 8.845, 19.212], [-1.914, 3.78, 19.176], [8.196, 1.285, 19.101], [5.287, 6.3, 19.118], [2.38, 1.315, 19.138], [-0.453, 6.287, 19.09], [5.261, 1.386, 19.155], [2.382, 6.366, 19.121], [-0.497, 1.376, 19.169], [-3.421, 6.399, 19.185], [6.718, 0.494, 21.258], [3.827, 5.5, 21.348], [0.948, 0.507, 21.37], [-1.905, 5.482, 21.286], [3.813, 0.509, 21.286], [0.961, 5.474, 21.278], [9.631, 0.48, 21.319], [6.723, 5.499, 21.322], [5.239, 2.994, 21.334], [2.42, 7.979, 21.31], [-0.462, 2.98, 21.364], [-3.372, 7.989, 21.34], [2.381, 2.882, 21.285], [-0.481, 7.882, 21.214], [8.165, 2.862, 21.242], [5.256, 7.886, 21.269]]}}, {"contact_face": "(111)", "contact_strains_percent": [-6.9, -6.9], "area_angstrom2": 89.7, "formula": "Rh73Si111Ta19", "electron_barrier_eV": 0.59, "hole_barrier_eV": 0.53, "interface_energy_J_per_m2": -2.23, "rough_electron_barriers_at_the_semiconductors_upper_and_lower_faces_from_the_field_in_its_middle_eV": [1.02, 0.17], "depth_of_the_deepest_atom_whose_bonding_differs_from_the_bulks_angstrom": 4.0, "k_mesh": [4, 4, 1], "largest_force_eV_per_angstrom": 0.163, "relaxation_settled": false, "thickest_mixed_layer_angstrom": 6.1, "contact_atoms": 92, "contact_atoms_over_3.6_angstrom_from_the_semiconductors": 24, "structure_from_the_learned_potential": {"lattice_angstrom": [[-1.923, 9.993, 0.0], [-7.693, -6.662, 0.0], [1.355, 6.641, 37.903]], "species": ["Ta", "Si", "Ta", "Rh", "Rh", "Ta", "Rh", "Rh", "Rh", "Rh", "Rh", "Ta", "Rh", "Si", "Si", "Si", "Rh", "Ta", "Rh", "Rh", "Rh", "Rh", "Rh", "Rh", "Rh", "Si", "Si", "Rh", "Si", "Si", "Si", "Rh", "Si", "Si", "Si", "Rh", "Rh", "Rh", "Rh", "Rh", "Rh", "Rh", "Si", "Si", "Si", "Si", "Si", "Si", "Si", "Si", "Si", "Si", "Si", "Si", "Si", "Si", "Si", "Si", "Si", "Si", "Si", "Si", "Si", "Si", "Si", "Si", "Si", "Si", "Si", "Si", "Si", "Si", "Si", "Si", "Si", "Si", "Si", "Si", "Si", "Si", "Si", "Si", "Si", "Si", "Si", "Si", "Si", "Si", "Si", "Si", "Si", "Si", "Si", "Si", "Si", "Si", "Si", "Si", "Si", "Si", "Si", "Si", "Si", "Si", "Si", "Si", "Si", "Si", "Si", "Si", "Si", "Si", "Si", "Si", "Si", "Si", "Si", "Si", "Si", "Si", "Si", "Si", "Si", "Si", "Si", "Si", "Rh", "Si", "Rh", "Si", "Rh", "Si", "Rh", "Rh", "Rh", "Si", "Si", "Si", "Si", "Rh", "Si", "Si", "Si", "Rh", "Rh", "Rh", "Rh", "Rh", "Rh", "Ta", "Ta", "Rh", "Si", "Rh", "Si", "Si", "Rh", "Si", "Rh", "Ta", "Rh", "Rh", "Rh", "Rh", "Rh", "Rh", "Rh", "Ta", "Ta", "Ta", "Si", "Rh", "Rh", "Rh", "Rh", "Rh", "Rh", "Rh", "Rh", "Rh", "Rh", "Rh", "Rh", "Ta", "Ta", "Ta", "Ta", "Rh", "Rh", "Rh", "Rh", "Rh", "Rh", "Rh", "Rh", "Rh", "Rh", "Rh", "Rh", "Ta", "Ta", "Ta", "Ta"], "cartesian_positions_angstrom": [[-3.795, -1.321, -15.2], [-7.528, 1.15, -14.861], [-4.948, 4.003, -15.062], [-4.11, 6.426, -15.229], [-6.546, -1.951, -15.082], [-7.632, -4.237, -14.949], [-2.147, 8.238, -14.943], [-2.381, 0.703, -15.056], [-2.465, 3.432, -14.916], [-7.91, 3.649, -14.887], [-5.286, 0.628, -14.155], [-1.526, 5.659, -14.75], [-4.773, -3.911, -14.165], [-0.498, 0.074, -13.536], [-4.838, 7.23, -13.058], [-6.587, 3.971, -12.928], [-8.211, -2.398, -12.791], [-5.527, -1.788, -12.74], [-3.343, 5.327, -12.75], [-7.345, 1.654, -12.515], [-1.792, 1.87, -12.759], [-3.293, -0.419, -12.5], [-4.515, 2.687, -12.607], [-6.708, -4.839, -12.45], [-2.698, 8.082, -12.25], [-8.869, -0.32, -12.004], [-2.449, 3.661, -11.434], [-6.046, 5.821, -11.417], [-5.232, 0.65, -11.395], [-8.853, 2.536, -10.807], [-0.668, 1.336, -10.775], [-7.014, -0.792, -10.713], [-5.561, 3.6, -10.711], [-6.302, -3.176, -10.663], [-4.193, 7.076, -10.572], [-4.333, -1.697, -10.035], [-2.711, 1.936, -9.892], [-6.779, 1.901, -9.75], [-1.616, -0.613, -9.846], [-8.086, 4.544, -9.722], [-1.843, 7.098, -9.746], [-3.782, 4.755, -9.751], [-3.767, 0.026, -8.48], [-7.528, -0.135, -8.397], [-1.799, 3.382, -8.292], [-5.594, -3.233, -8.326], [-5.556, 3.368, -8.192], [-9.515, 3.38, -8.186], [-3.602, 6.675, -8.076], [-3.632, -2.155, -7.525], [-1.863, 1.116, -7.524], [-5.645, 1.063, -7.506], [-7.551, -2.26, -7.463], [-7.398, 4.576, -7.422], [-1.607, 7.835, -7.405], [-3.611, 4.428, -7.356], [-7.693, -2.221, -5.104], [-1.923, 7.773, -5.104], [-5.77, 1.11, -5.104], [-7.693, 4.442, -5.104], [-1.923, 1.11, -5.104], [-3.846, 4.442, -5.104], [-3.846, -2.221, -5.104], [-5.77, -1.11, -4.318], [-7.693, 2.221, -4.318], [-3.846, 2.221, -4.318], [-5.77, 5.552, -4.318], [-7.693, -4.442, -4.318], [-1.923, 5.552, -4.318], [-1.923, -1.11, -4.318], [-5.77, -1.11, -1.963], [-7.693, 2.221, -1.963], [-3.846, 2.221, -1.963], [-5.77, 5.552, -1.963], [-7.693, -4.442, -1.963], [-1.923, 5.552, -1.963], [-1.923, -1.11, -1.963], [-3.846, 0.0, -1.178], [-5.77, 3.331, -1.178], [-1.923, 3.331, -1.178], [-3.846, 6.662, -1.178], [-5.77, -3.331, -1.178], [-7.693, 0.0, -1.178], [-1.923, 9.993, -1.178], [-3.846, 0.0, 1.178], [-5.77, 3.331, 1.178], [-1.923, 3.331, 1.178], [-3.846, 6.662, 1.178], [-5.77, -3.331, 1.178], [-7.693, 0.0, 1.178], [-1.923, 9.993, 1.178], [-1.923, 1.11, 1.963], [-3.846, 4.442, 1.963], [-7.693, -2.221, 1.963], [-1.923, 7.773, 1.963], [-3.846, -2.221, 1.963], [-5.77, 1.11, 1.963], [-7.693, 4.442, 1.963], [-1.923, 1.11, 4.318], [-3.846, 4.442, 4.318], [-7.693, -2.221, 4.318], [-1.923, 7.773, 4.318], [-3.846, -2.221, 4.318], [-5.77, 1.11, 4.318], [-7.693, 4.442, 4.318], [-7.693, -4.442, 5.104], [-1.923, 5.552, 5.104], [-5.77, -1.11, 5.104], [-7.693, 2.221, 5.104], [-1.923, -1.11, 5.104], [-3.846, 2.221, 5.104], [-5.77, 5.552, 5.104], [-7.546, -4.45, 7.448], [-1.867, 5.556, 7.45], [-3.922, 2.194, 7.44], [-5.812, 5.542, 7.45], [-7.668, 2.155, 7.463], [-5.79, -1.131, 7.553], [-1.961, -1.048, 7.486], [-1.893, 3.265, 8.025], [-9.569, 3.324, 8.211], [-3.839, 6.652, 8.092], [-5.831, 3.363, 8.325], [-3.896, 0.05, 8.392], [-7.707, -0.027, 8.441], [-5.665, -3.321, 8.541], [-7.698, -4.376, 9.954], [-2.619, 2.75, 10.185], [-2.145, 9.259, 10.422], [-3.894, 6.499, 10.394], [-6.887, 4.042, 10.436], [-4.979, 2.827, 11.092], [-3.846, 0.701, 10.691], [-8.19, -0.046, 10.747], [-4.53, -3.033, 10.871], [-8.358, -2.307, 10.86], [-2.67, -1.368, 11.213], [-1.532, 0.888, 11.282], [-7.828, 2.25, 11.496], [-3.09, 4.578, 11.56], [-6.044, 0.142, 11.49], [-5.419, 5.141, 11.901], [-6.408, -4.444, 12.023], [-2.682, 7.418, 12.261], [-6.757, -1.996, 12.651], [-0.976, 2.77, 12.644], [-4.369, -0.974, 12.888], [-5.171, 1.73, 13.18], [-7.786, 0.924, 13.415], [-0.04, -0.058, 13.42], [-1.452, 5.395, 13.557], [-7.132, 3.847, 13.308], [-4.64, -3.208, 13.385], [-2.542, 0.756, 13.504], [-2.36, -1.708, 13.817], [-3.265, 3.169, 13.66], [-4.158, 5.751, 13.911], [-5.979, -0.313, 14.61], [-2.315, 7.793, 15.005], [-6.958, -3.178, 15.103], [-1.596, 2.455, 15.353], [-4.902, 3.556, 15.356], [-4.334, -1.706, 15.73], [-6.597, 5.584, 15.336], [-8.023, -0.483, 15.807], [-4.245, 1.0, 15.676], [-6.955, -6.252, 15.785], [-6.951, 2.038, 15.684], [-1.955, -0.158, 16.086], [-2.744, 4.714, 16.166], [-4.455, 6.877, 16.042], [-4.326, -2.831, 18.576], [-0.34, 0.5, 18.21], [-5.196, 2.212, 17.755], [-1.254, 5.467, 18.154], [-6.558, -1.904, 17.335], [-2.778, 1.325, 18.041], [-7.562, 3.05, 18.184], [-3.705, 6.34, 18.168], [-6.144, -4.435, 17.562], [-2.208, -1.213, 18.649], [-7.116, 0.529, 18.404], [-3.286, 3.792, 18.584], [-5.612, 4.744, 17.67], [-1.793, 8.007, 17.512], [-4.66, -0.35, 18.081], [-0.822, 3.01, 17.819], [-3.967, 5.356, 20.602], [-7.741, 2.084, 20.777], [-3.025, 0.289, 20.698], [-6.778, -2.942, 19.849], [-4.511, -3.896, 21.059], [-0.554, -0.471, 20.771], [-5.375, 1.128, 20.342], [-1.536, 4.449, 20.52], [-5.792, 3.677, 20.099], [-1.988, 7.053, 20.152], [-4.866, -1.408, 20.806], [-1.178, 1.992, 20.21], [-3.554, 2.768, 21.237], [-7.334, -0.502, 20.907], [-2.292, -2.241, 21.284], [-6.356, -5.418, 20.251]]}, "structure_relaxed_in_r2scan": {"lattice_angstrom": [[-1.923, 9.993, 0.0], [-7.693, -6.662, 0.0], [0.724, 6.269, 37.866]], "species": ["Ta", "Si", "Ta", "Rh", "Rh", "Ta", "Rh", "Rh", "Rh", "Rh", "Rh", "Ta", "Rh", "Si", "Si", "Si", "Rh", "Ta", "Rh", "Rh", "Rh", "Rh", "Rh", "Rh", "Rh", "Si", "Si", "Rh", "Si", "Si", "Si", "Rh", "Si", "Si", "Si", "Rh", "Rh", "Rh", "Rh", "Rh", "Rh", "Rh", "Si", "Si", "Si", "Si", "Si", "Si", "Si", "Si", "Si", "Si", "Si", "Si", "Si", "Si", "Si", "Si", "Si", "Si", "Si", "Si", "Si", "Si", "Si", "Si", "Si", "Si", "Si", "Si", "Si", "Si", "Si", "Si", "Si", "Si", "Si", "Si", "Si", "Si", "Si", "Si", "Si", "Si", "Si", "Si", "Si", "Si", "Si", "Si", "Si", "Si", "Si", "Si", "Si", "Si", "Si", "Si", "Si", "Si", "Si", "Si", "Si", "Si", "Si", "Si", "Si", "Si", "Si", "Si", "Si", "Si", "Si", "Si", "Si", "Si", "Si", "Si", "Si", "Si", "Si", "Si", "Si", "Si", "Si", "Si", "Rh", "Si", "Rh", "Si", "Rh", "Si", "Rh", "Rh", "Rh", "Si", "Si", "Si", "Si", "Rh", "Si", "Si", "Si", "Rh", "Rh", "Rh", "Rh", "Rh", "Rh", "Ta", "Ta", "Rh", "Si", "Rh", "Si", "Si", "Rh", "Si", "Rh", "Ta", "Rh", "Rh", "Rh", "Rh", "Rh", "Rh", "Rh", "Ta", "Ta", "Ta", "Si", "Rh", "Rh", "Rh", "Rh", "Rh", "Rh", "Rh", "Rh", "Rh", "Rh", "Rh", "Rh", "Ta", "Ta", "Ta", "Ta", "Rh", "Rh", "Rh", "Rh", "Rh", "Rh", "Rh", "Rh", "Rh", "Rh", "Rh", "Rh", "Ta", "Ta", "Ta", "Ta"], "cartesian_positions_angstrom": [[-3.164, -1.032, -15.042], [-6.755, 1.619, -14.795], [-3.936, 3.417, -14.305], [-3.799, 5.992, -15.204], [-5.942, -1.79, -15.023], [-7.2, -4.042, -14.895], [-2.415, 8.296, -15.137], [-2.281, 1.326, -15.257], [-1.572, 4.081, -15.004], [-8.148, 3.588, -14.938], [-4.65, 0.843, -13.83], [-0.982, 6.39, -14.436], [-4.558, -4.106, -14.15], [-0.698, 0.183, -13.752], [-4.51, 6.988, -13.188], [-6.506, 3.791, -12.973], [-7.87, -2.446, -12.614], [-5.176, -1.933, -12.694], [-2.968, 5.293, -12.53], [-7.008, 1.407, -12.456], [-1.896, 1.993, -12.741], [-2.876, -0.706, -12.214], [-4.525, 2.859, -11.826], [-6.671, -5.086, -12.473], [-2.281, 8.199, -12.225], [-8.597, -0.382, -11.789], [-2.142, 3.588, -11.041], [-5.994, 5.821, -11.462], [-4.764, 0.486, -11.359], [-8.278, 2.233, -10.567], [-0.693, 0.476, -11.173], [-6.694, -0.875, -10.653], [-5.991, 3.857, -10.269], [-6.34, -3.298, -10.776], [-4.108, 7.184, -10.708], [-4.252, -1.958, -9.775], [-2.592, 1.348, -10.11], [-6.027, 1.606, -9.666], [-1.805, -1.087, -8.675], [-8.248, 4.508, -9.725], [-1.87, 7.054, -9.727], [-3.832, 4.792, -9.741], [-3.943, 0.052, -8.642], [-7.527, -0.133, -8.425], [-1.747, 3.25, -8.55], [-5.736, -3.307, -8.407], [-5.456, 3.272, -7.959], [-9.432, 3.447, -8.018], [-3.637, 6.52, -8.071], [-3.632, -2.361, -7.483], [-1.841, 1.112, -7.504], [-5.678, 0.943, -7.384], [-7.618, -2.286, -7.487], [-7.319, 4.559, -7.425], [-1.651, 7.854, -7.429], [-3.46, 4.249, -7.376], [-7.693, -2.221, -5.104], [-1.923, 7.773, -5.104], [-5.77, 1.11, -5.104], [-7.693, 4.442, -5.104], [-1.923, 1.11, -5.104], [-3.846, 4.442, -5.104], [-3.846, -2.221, -5.104], [-5.77, -1.11, -4.318], [-7.693, 2.221, -4.318], [-3.846, 2.221, -4.318], [-5.77, 5.552, -4.318], [-7.693, -4.442, -4.318], [-1.923, 5.552, -4.318], [-1.923, -1.11, -4.318], [-5.77, -1.11, -1.963], [-7.693, 2.221, -1.963], [-3.846, 2.221, -1.963], [-5.77, 5.552, -1.963], [-7.693, -4.442, -1.963], [-1.923, 5.552, -1.963], [-1.923, -1.11, -1.963], [-3.846, 0.0, -1.178], [-5.77, 3.331, -1.178], [-1.923, 3.331, -1.178], [-3.846, 6.662, -1.178], [-5.77, -3.331, -1.178], [-7.693, 0.0, -1.178], [-1.923, 9.993, -1.178], [-3.846, 0.0, 1.178], [-5.77, 3.331, 1.178], [-1.923, 3.331, 1.178], [-3.846, 6.662, 1.178], [-5.77, -3.331, 1.178], [-7.693, 0.0, 1.178], [-1.923, 9.993, 1.178], [-1.923, 1.11, 1.963], [-3.846, 4.442, 1.963], [-7.693, -2.221, 1.963], [-1.923, 7.773, 1.963], [-3.846, -2.221, 1.963], [-5.77, 1.11, 1.963], [-7.693, 4.442, 1.963], [-1.923, 1.11, 4.318], [-3.846, 4.442, 4.318], [-7.693, -2.221, 4.318], [-1.923, 7.773, 4.318], [-3.846, -2.221, 4.318], [-5.77, 1.11, 4.318], [-7.693, 4.442, 4.318], [-7.693, -4.442, 5.104], [-1.923, 5.552, 5.104], [-5.77, -1.11, 5.104], [-7.693, 2.221, 5.104], [-1.923, -1.11, 5.104], [-3.846, 2.221, 5.104], [-5.77, 5.552, 5.104], [-7.585, -4.45, 7.446], [-1.876, 5.567, 7.449], [-3.95, 2.194, 7.426], [-5.825, 5.54, 7.447], [-7.678, 2.164, 7.472], [-5.797, -1.124, 7.555], [-1.945, -1.033, 7.486], [-1.932, 3.276, 7.991], [-9.55, 3.35, 8.266], [-3.854, 6.662, 8.046], [-5.838, 3.364, 8.325], [-3.888, 0.04, 8.358], [-7.709, -0.009, 8.434], [-5.67, -3.316, 8.528], [-7.561, -4.344, 9.99], [-2.474, 2.726, 10.182], [-1.874, 9.183, 10.485], [-4.032, 6.488, 10.336], [-6.845, 4.035, 10.474], [-4.847, 2.852, 10.875], [-3.767, 0.65, 10.644], [-8.141, -0.04, 10.771], [-4.588, -3.0, 10.918], [-8.292, -2.295, 10.823], [-2.748, -1.403, 11.219], [-1.429, 0.792, 11.165], [-7.474, 2.151, 11.565], [-3.042, 4.61, 11.496], [-5.923, -0.087, 11.3], [-5.402, 5.145, 11.92], [-6.383, -4.475, 12.075], [-2.712, 7.351, 12.163], [-6.737, -2.035, 12.664], [-0.978, 2.757, 12.578], [-4.372, -0.967, 13.062], [-5.285, 1.71, 12.889], [-7.813, 0.837, 13.462], [-0.028, -0.146, 13.313], [-1.445, 5.335, 13.558], [-7.128, 3.833, 13.343], [-4.636, -3.232, 13.462], [-2.498, 0.725, 13.413], [-2.337, -1.826, 13.692], [-3.34, 3.094, 13.425], [-4.12, 5.686, 13.931], [-6.211, -0.581, 14.664], [-2.358, 7.786, 14.964], [-7.025, -3.338, 15.122], [-1.757, 2.51, 15.308], [-4.791, 3.413, 15.283], [-4.413, -1.845, 15.814], [-6.6, 5.432, 15.337], [-8.155, -0.447, 15.93], [-4.462, 0.804, 15.443], [-7.033, -6.27, 15.735], [-6.982, 2.096, 15.666], [-2.051, -0.257, 15.899], [-2.734, 4.735, 16.205], [-4.454, 6.865, 16.046], [-4.345, -2.92, 18.503], [-0.457, 0.364, 18.14], [-5.235, 2.144, 17.635], [-1.298, 5.378, 18.248], [-6.624, -1.929, 17.327], [-2.836, 1.325, 17.633], [-7.605, 3.047, 18.165], [-3.753, 6.406, 18.218], [-6.195, -4.483, 17.537], [-2.417, -1.032, 19.077], [-7.145, 0.504, 18.386], [-3.318, 3.716, 18.658], [-5.578, 4.686, 17.612], [-1.846, 7.972, 17.482], [-4.659, -0.408, 18.02], [-0.854, 2.946, 17.842], [-3.952, 5.322, 20.644], [-7.72, 2.117, 20.708], [-3.043, 0.224, 21.826], [-6.731, -2.873, 19.832], [-4.653, -3.912, 21.309], [-0.59, -0.417, 20.972], [-5.23, 1.112, 20.245], [-1.502, 4.287, 20.679], [-5.858, 3.787, 20.021], [-1.966, 7.089, 20.069], [-4.693, -1.421, 20.666], [-1.636, 1.744, 20.008], [-3.654, 2.789, 21.274], [-7.258, -0.435, 20.793], [-2.204, -2.375, 21.336], [-6.521, -5.361, 20.168]]}}, {"contact_face": "(111)", "contact_strains_percent": [-6.9, -6.9], "area_angstrom2": 89.7, "formula": "Rh70Si108Ta20", "electron_barrier_eV": 0.64, "hole_barrier_eV": 0.47, "interface_energy_J_per_m2": -2.09, "rough_electron_barriers_at_the_semiconductors_upper_and_lower_faces_from_the_field_in_its_middle_eV": [0.43, 0.86], "depth_of_the_deepest_atom_whose_bonding_differs_from_the_bulks_angstrom": 4.1, "k_mesh": [4, 4, 1], "largest_force_eV_per_angstrom": 0.067, "relaxation_settled": true, "thickest_mixed_layer_angstrom": 5.6, "contact_atoms": 90, "contact_atoms_over_3.6_angstrom_from_the_semiconductors": 25, "structure_from_the_learned_potential": {"lattice_angstrom": [[-1.923, 9.993, 0.0], [-7.693, -6.662, 0.0], [-1.631, -6.652, 37.376]], "species": ["Si", "Ta", "Si", "Ta", "Ta", "Rh", "Rh", "Ta", "Rh", "Rh", "Rh", "Rh", "Rh", "Rh", "Si", "Rh", "Si", "Rh", "Si", "Ta", "Rh", "Rh", "Rh", "Si", "Si", "Si", "Si", "Si", "Rh", "Rh", "Rh", "Rh", "Si", "Rh", "Si", "Rh", "Si", "Rh", "Rh", "Si", "Si", "Si", "Si", "Si", "Si", "Si", "Si", "Si", "Si", "Si", "Si", "Si", "Si", "Si", "Si", "Si", "Si", "Si", "Si", "Si", "Si", "Si", "Si", "Si", "Si", "Si", "Si", "Si", "Si", "Si", "Si", "Si", "Si", "Si", "Si", "Si", "Si", "Si", "Si", "Si", "Si", "Si", "Si", "Si", "Si", "Si", "Si", "Si", "Si", "Si", "Si", "Si", "Si", "Si", "Si", "Si", "Si", "Si", "Si", "Si", "Si", "Si", "Si", "Si", "Si", "Si", "Si", "Si", "Si", "Si", "Si", "Si", "Si", "Si", "Si", "Si", "Si", "Si", "Si", "Si", "Si", "Si", "Si", "Rh", "Rh", "Rh", "Rh", "Si", "Si", "Si", "Ta", "Rh", "Si", "Rh", "Si", "Rh", "Si", "Si", "Rh", "Rh", "Rh", "Rh", "Ta", "Rh", "Si", "Rh", "Ta", "Rh", "Rh", "Rh", "Si", "Si", "Si", "Rh", "Ta", "Rh", "Ta", "Rh", "Rh", "Rh", "Rh", "Rh", "Rh", "Ta", "Rh", "Ta", "Rh", "Rh", "Rh", "Rh", "Rh", "Rh", "Rh", "Rh", "Rh", "Rh", "Rh", "Rh", "Ta", "Ta", "Ta", "Ta", "Rh", "Rh", "Rh", "Rh", "Rh", "Rh", "Rh", "Rh", "Rh", "Rh", "Rh", "Rh", "Ta", "Ta", "Ta", "Ta"], "cartesian_positions_angstrom": [[-4.074, -3.226, -15.178], [-0.848, 1.996, -14.797], [-1.599, 7.314, -14.728], [-4.427, 4.331, -15.238], [-2.075, -0.992, -15.162], [-6.223, 2.183, -15.483], [-6.33, -2.51, -14.612], [-5.148, -0.229, -14.925], [-9.218, 3.004, -15.303], [-3.796, 1.963, -14.286], [-1.54, 4.667, -14.193], [-5.42, -5.199, -14.316], [-3.772, 6.494, -14.006], [-7.268, 0.179, -13.506], [-7.115, -6.141, -12.942], [-3.753, -1.719, -13.127], [-2.088, 2.904, -12.709], [-2.024, 0.511, -12.909], [-5.874, 5.822, -12.816], [-6.285, 2.676, -13.08], [-7.386, -3.76, -12.558], [-2.04, 8.321, -12.529], [-4.08, 4.121, -12.341], [-5.992, -1.575, -12.416], [-2.018, 5.759, -12.152], [-2.216, -1.121, -11.158], [-3.417, 2.143, -10.797], [-6.716, 0.414, -11.115], [-3.904, 6.598, -10.901], [-4.294, -0.001, -10.817], [-4.969, -3.08, -10.856], [-0.439, 0.651, -10.7], [-8.291, 2.395, -10.696], [-1.615, 3.706, -10.555], [-5.474, 4.934, -10.521], [-5.736, 2.547, -10.569], [-7.16, -3.789, -10.263], [-8.844, 0.149, -10.214], [-7.57, 4.436, -9.592], [-3.811, 6.681, -8.525], [-3.912, 0.003, -8.469], [-0.049, 0.048, -8.352], [-5.681, -3.326, -8.268], [-1.969, 3.354, -8.251], [-7.663, -0.062, -8.233], [-5.746, 3.342, -8.191], [-1.919, 7.784, -7.565], [-3.756, -2.179, -7.526], [-1.999, 1.115, -7.502], [-7.686, -2.283, -7.457], [-5.762, 1.092, -7.476], [-3.847, 4.537, -7.462], [-7.723, 4.43, -7.327], [-7.693, -2.221, -5.104], [-1.923, 7.773, -5.104], [-5.77, 1.11, -5.104], [-7.693, 4.442, -5.104], [-1.923, 1.11, -5.104], [-3.846, 4.442, -5.104], [-3.846, -2.221, -5.104], [-5.77, -1.11, -4.318], [-7.693, 2.221, -4.318], [-3.846, 2.221, -4.318], [-5.77, 5.552, -4.318], [-7.693, -4.442, -4.318], [-1.923, 5.552, -4.318], [-1.923, -1.11, -4.318], [-5.77, -1.11, -1.963], [-7.693, 2.221, -1.963], [-3.846, 2.221, -1.963], [-5.77, 5.552, -1.963], [-7.693, -4.442, -1.963], [-1.923, 5.552, -1.963], [-1.923, -1.11, -1.963], [-3.846, 0.0, -1.178], [-5.77, 3.331, -1.178], [-1.923, 3.331, -1.178], [-3.846, 6.662, -1.178], [-5.77, -3.331, -1.178], [-7.693, 0.0, -1.178], [-1.923, 9.993, -1.178], [-3.846, 0.0, 1.178], [-5.77, 3.331, 1.178], [-1.923, 3.331, 1.178], [-3.846, 6.662, 1.178], [-5.77, -3.331, 1.178], [-7.693, 0.0, 1.178], [-1.923, 9.993, 1.178], [-1.923, 1.11, 1.963], [-3.846, 4.442, 1.963], [-7.693, -2.221, 1.963], [-1.923, 7.773, 1.963], [-3.846, -2.221, 1.963], [-5.77, 1.11, 1.963], [-7.693, 4.442, 1.963], [-1.923, 1.11, 4.318], [-3.846, 4.442, 4.318], [-7.693, -2.221, 4.318], [-1.923, 7.773, 4.318], [-3.846, -2.221, 4.318], [-5.77, 1.11, 4.318], [-7.693, 4.442, 4.318], [-7.693, -4.442, 5.104], [-1.923, 5.552, 5.104], [-5.77, -1.11, 5.104], [-7.693, 2.221, 5.104], [-1.923, -1.11, 5.104], [-3.846, 2.221, 5.104], [-5.77, 5.552, 5.104], [-2.122, -1.214, 7.396], [-7.691, 2.186, 7.446], [-5.912, 5.362, 7.471], [-3.916, 2.183, 7.46], [-7.692, -4.499, 7.44], [-1.903, 5.485, 7.481], [-5.798, -1.141, 7.494], [-4.075, 6.586, 8.182], [-1.946, 3.235, 8.137], [-7.668, 0.048, 8.355], [-5.85, -3.351, 8.338], [-5.812, 3.217, 8.435], [-9.397, 3.401, 8.513], [-3.895, -0.003, 8.382], [-2.307, 6.484, 9.745], [-1.704, -0.794, 9.675], [-6.06, 5.899, 9.968], [-1.9, 3.739, 10.41], [-3.964, 4.675, 10.601], [-8.059, 4.053, 10.487], [-7.814, -1.494, 10.607], [-4.91, -1.515, 10.429], [-6.845, -3.637, 10.577], [-4.942, 1.105, 10.603], [-5.796, 3.235, 10.843], [-9.388, 1.784, 10.952], [-7.292, 0.649, 10.694], [-1.62, 1.432, 10.552], [-4.3, 7.191, 10.875], [-3.145, 0.217, 11.882], [-1.647, 5.986, 12.436], [-4.743, 5.266, 12.737], [-8.111, 2.845, 12.637], [-3.354, 2.658, 12.606], [-3.154, 8.443, 12.754], [-0.82, 3.657, 12.646], [-6.514, -1.592, 12.656], [-5.546, -4.266, 12.707], [-3.826, -2.189, 12.61], [-0.498, 1.365, 12.563], [-5.544, 1.139, 12.928], [-7.796, 0.577, 13.645], [-5.936, 3.412, 13.476], [-3.355, 6.446, 14.217], [-2.456, 4.241, 14.476], [-2.139, 9.196, 14.91], [-4.89, -2.735, 14.83], [-3.552, -0.19, 14.581], [-8.516, 4.756, 14.84], [-1.385, 6.6, 15.594], [-1.759, 1.623, 14.888], [-4.374, 2.42, 15.06], [-7.151, 2.342, 15.242], [-6.159, -0.299, 15.129], [-7.466, -2.516, 14.999], [-2.263, -2.224, 15.875], [-6.032, 5.037, 15.687], [-7.901, 3.73, 17.429], [-4.029, 7.07, 18.566], [-6.995, -1.304, 17.448], [-3.09, 2.024, 17.291], [-2.272, 8.638, 17.471], [-6.05, 5.519, 18.287], [-1.291, 3.786, 16.94], [-5.011, 0.427, 17.311], [-7.527, 1.196, 17.692], [-3.755, 4.746, 16.922], [-6.361, -3.739, 17.023], [-2.64, -0.32, 18.428], [-1.702, 6.065, 18.218], [-5.468, 2.971, 17.784], [-0.744, 1.154, 17.23], [-4.361, -2.007, 17.349], [-1.074, 7.571, 20.252], [-4.908, 4.174, 20.316], [-0.161, 2.609, 19.217], [-4.17, -0.719, 20.924], [-2.871, 5.747, 20.68], [-6.93, 2.591, 19.962], [-2.051, 1.05, 20.613], [-5.743, -2.565, 19.472], [-0.369, 4.94, 20.483], [-4.374, 1.662, 19.762], [-1.74, 10.065, 19.815], [-5.514, 6.692, 20.778], [-2.543, 3.467, 19.359], [-6.322, -0.002, 19.628], [-3.58, 8.451, 20.795], [-7.487, 5.018, 20.473]]}, "structure_relaxed_in_r2scan": {"lattice_angstrom": [[-1.923, 9.993, 0.0], [-7.693, -6.662, 0.0], [-1.753, -6.597, 37.359]], "species": ["Si", "Ta", "Si", "Ta", "Ta", "Rh", "Rh", "Ta", "Rh", "Rh", "Rh", "Rh", "Rh", "Rh", "Si", "Rh", "Si", "Rh", "Si", "Ta", "Rh", "Rh", "Rh", "Si", "Si", "Si", "Si", "Si", "Rh", "Rh", "Rh", "Rh", "Si", "Rh", "Si", "Rh", "Si", "Rh", "Rh", "Si", "Si", "Si", "Si", "Si", "Si", "Si", "Si", "Si", "Si", "Si", "Si", "Si", "Si", "Si", "Si", "Si", "Si", "Si", "Si", "Si", "Si", "Si", "Si", "Si", "Si", "Si", "Si", "Si", "Si", "Si", "Si", "Si", "Si", "Si", "Si", "Si", "Si", "Si", "Si", "Si", "Si", "Si", "Si", "Si", "Si", "Si", "Si", "Si", "Si", "Si", "Si", "Si", "Si", "Si", "Si", "Si", "Si", "Si", "Si", "Si", "Si", "Si", "Si", "Si", "Si", "Si", "Si", "Si", "Si", "Si", "Si", "Si", "Si", "Si", "Si", "Si", "Si", "Si", "Si", "Si", "Si", "Si", "Si", "Rh", "Rh", "Rh", "Rh", "Si", "Si", "Si", "Ta", "Rh", "Si", "Rh", "Si", "Rh", "Si", "Si", "Rh", "Rh", "Rh", "Rh", "Ta", "Rh", "Si", "Rh", "Ta", "Rh", "Rh", "Rh", "Si", "Si", "Si", "Rh", "Ta", "Rh", "Ta", "Rh", "Rh", "Rh", "Rh", "Rh", "Rh", "Ta", "Rh", "Ta", "Rh", "Rh", "Rh", "Rh", "Rh", "Rh", "Rh", "Rh", "Rh", "Rh", "Rh", "Rh", "Ta", "Ta", "Ta", "Ta", "Rh", "Rh", "Rh", "Rh", "Rh", "Rh", "Rh", "Rh", "Rh", "Rh", "Rh", "Rh", "Ta", "Ta", "Ta", "Ta"], "cartesian_positions_angstrom": [[-4.03, -3.193, -15.194], [-0.774, 1.944, -14.739], [-1.615, 7.294, -14.707], [-4.392, 4.31, -15.226], [-2.044, -0.947, -15.06], [-6.156, 2.248, -15.422], [-6.28, -2.567, -14.644], [-5.164, -0.187, -14.837], [-9.156, 2.968, -15.247], [-3.712, 1.957, -14.323], [-1.47, 4.638, -14.13], [-5.443, -5.2, -14.284], [-3.764, 6.484, -13.981], [-7.285, 0.17, -13.473], [-7.078, -6.127, -12.839], [-3.777, -1.715, -13.106], [-2.108, 2.873, -12.7], [-1.973, 0.501, -12.826], [-5.854, 5.81, -12.798], [-6.369, 2.683, -13.036], [-7.392, -3.719, -12.499], [-2.02, 8.321, -12.542], [-4.092, 4.119, -12.314], [-6.04, -1.622, -12.425], [-2.012, 5.772, -12.148], [-2.24, -1.17, -11.144], [-3.422, 2.238, -10.701], [-6.685, 0.373, -11.072], [-3.866, 6.576, -10.86], [-4.23, 0.088, -10.827], [-4.964, -3.089, -10.879], [-0.407, 0.622, -10.618], [-8.254, 2.414, -10.706], [-1.62, 3.739, -10.575], [-5.424, 4.926, -10.456], [-5.73, 2.51, -10.518], [-7.18, -3.803, -10.189], [-8.83, 0.197, -10.202], [-7.511, 4.471, -9.593], [-3.818, 6.696, -8.481], [-3.893, 0.011, -8.466], [-0.028, 0.04, -8.306], [-5.681, -3.348, -8.24], [-1.965, 3.357, -8.256], [-7.653, -0.066, -8.212], [-5.74, 3.359, -8.171], [-1.906, 7.784, -7.538], [-3.766, -2.167, -7.525], [-1.995, 1.122, -7.506], [-7.687, -2.289, -7.457], [-5.741, 1.088, -7.482], [-3.844, 4.542, -7.457], [-7.736, 4.422, -7.322], [-7.693, -2.221, -5.104], [-1.923, 7.773, -5.104], [-5.77, 1.11, -5.104], [-7.693, 4.442, -5.104], [-1.923, 1.11, -5.104], [-3.846, 4.442, -5.104], [-3.846, -2.221, -5.104], [-5.77, -1.11, -4.318], [-7.693, 2.221, -4.318], [-3.846, 2.221, -4.318], [-5.77, 5.552, -4.318], [-7.693, -4.442, -4.318], [-1.923, 5.552, -4.318], [-1.923, -1.11, -4.318], [-5.77, -1.11, -1.963], [-7.693, 2.221, -1.963], [-3.846, 2.221, -1.963], [-5.77, 5.552, -1.963], [-7.693, -4.442, -1.963], [-1.923, 5.552, -1.963], [-1.923, -1.11, -1.963], [-3.846, 0.0, -1.178], [-5.77, 3.331, -1.178], [-1.923, 3.331, -1.178], [-3.846, 6.662, -1.178], [-5.77, -3.331, -1.178], [-7.693, 0.0, -1.178], [-1.923, 9.993, -1.178], [-3.846, 0.0, 1.178], [-5.77, 3.331, 1.178], [-1.923, 3.331, 1.178], [-3.846, 6.662, 1.178], [-5.77, -3.331, 1.178], [-7.693, 0.0, 1.178], [-1.923, 9.993, 1.178], [-1.923, 1.11, 1.963], [-3.846, 4.442, 1.963], [-7.693, -2.221, 1.963], [-1.923, 7.773, 1.963], [-3.846, -2.221, 1.963], [-5.77, 1.11, 1.963], [-7.693, 4.442, 1.963], [-1.923, 1.11, 4.318], [-3.846, 4.442, 4.318], [-7.693, -2.221, 4.318], [-1.923, 7.773, 4.318], [-3.846, -2.221, 4.318], [-5.77, 1.11, 4.318], [-7.693, 4.442, 4.318], [-7.693, -4.442, 5.104], [-1.923, 5.552, 5.104], [-5.77, -1.11, 5.104], [-7.693, 2.221, 5.104], [-1.923, -1.11, 5.104], [-3.846, 2.221, 5.104], [-5.77, 5.552, 5.104], [-2.203, -1.299, 7.35], [-7.696, 2.16, 7.454], [-5.895, 5.34, 7.46], [-3.905, 2.164, 7.472], [-7.679, -4.508, 7.46], [-1.896, 5.444, 7.474], [-5.8, -1.151, 7.491], [-4.002, 6.528, 8.135], [-1.941, 3.208, 8.197], [-7.69, 0.017, 8.37], [-5.804, -3.346, 8.333], [-5.81, 3.201, 8.424], [-9.395, 3.377, 8.525], [-3.892, -0.035, 8.388], [-2.306, 6.341, 9.781], [-1.722, -0.875, 9.594], [-6.043, 5.873, 9.959], [-1.866, 3.572, 10.546], [-3.931, 4.577, 10.634], [-8.075, 4.06, 10.477], [-7.84, -1.545, 10.623], [-4.944, -1.491, 10.451], [-6.788, -3.62, 10.536], [-4.966, 1.108, 10.633], [-5.819, 3.221, 10.84], [-9.363, 1.782, 10.821], [-7.305, 0.61, 10.742], [-1.68, 1.275, 10.464], [-4.308, 7.152, 10.895], [-3.17, 0.208, 11.912], [-1.672, 5.983, 12.452], [-4.753, 5.282, 12.728], [-8.174, 2.846, 12.583], [-3.356, 2.644, 12.692], [-3.143, 8.484, 12.65], [-0.846, 3.701, 12.823], [-6.54, -1.609, 12.657], [-5.541, -4.283, 12.678], [-3.845, -2.181, 12.618], [-0.561, 1.468, 12.449], [-5.553, 1.149, 12.949], [-7.782, 0.548, 13.616], [-5.982, 3.422, 13.486], [-3.362, 6.548, 14.155], [-2.495, 4.329, 14.505], [-2.184, 9.26, 14.864], [-4.905, -2.758, 14.855], [-3.53, -0.177, 14.599], [-8.538, 4.786, 14.754], [-1.401, 6.67, 15.572], [-1.754, 1.677, 14.894], [-4.392, 2.466, 15.081], [-7.217, 2.331, 15.198], [-6.123, -0.26, 15.19], [-7.472, -2.386, 15.09], [-2.296, -2.176, 15.845], [-6.083, 4.999, 15.744], [-7.934, 3.702, 17.421], [-4.056, 7.05, 18.594], [-7.045, -1.375, 17.525], [-3.149, 1.998, 17.346], [-2.299, 8.617, 17.416], [-6.132, 5.527, 18.309], [-1.365, 3.743, 16.931], [-5.036, 0.377, 17.424], [-7.567, 1.174, 17.674], [-3.873, 4.639, 17.001], [-6.4, -3.773, 16.969], [-2.641, -0.338, 18.443], [-1.768, 6.028, 18.155], [-5.545, 2.918, 17.901], [-0.782, 1.142, 17.261], [-4.362, -2.042, 17.347], [-1.234, 7.523, 20.147], [-4.975, 4.173, 20.27], [-0.159, 2.62, 19.207], [-4.221, -0.734, 20.947], [-2.917, 5.66, 20.69], [-7.034, 2.518, 20.121], [-2.074, 1.031, 20.706], [-5.763, -2.574, 19.514], [-0.407, 4.95, 20.517], [-4.452, 1.648, 19.879], [-1.838, 10.023, 19.74], [-5.562, 6.665, 20.834], [-2.552, 3.384, 19.402], [-6.386, -0.016, 19.63], [-3.666, 8.442, 20.782], [-7.597, 4.974, 20.452]]}}], "notes_on_the_results": {"notes": ["the relaxation of cell 2 stopped before it had settled, so those values aren't a fully relaxed interface's", "at hole barriers under 0.25 eV the Fermi level is inside r²SCAN's own valence band, whose holes may hold the barrier up", "in all of its cells the two crystals have mixed, so the interface isn't abrupt: the barrier there is that of the mixed layer found, and not of the contact's own crystal and face, and the interface energy includes the heat of that reaction, as far as this thin cell and short search let it go", "the search could add or remove atoms at the chemical potentials given, as if from a reservoir, and the interface energy includes what that gained; had the two crystals been their only source, with pure elements left over, the same cells would give −1.00 J/m², or less if those elements reacted in turn", "in cells 2 and 3 the thin contact has sheared, changed its structure or lost its order, as most atoms in its middle have left its crystal's sites, and the interface energy includes what that gained"]}, "run_times": ["structure search with the learned potential PET-MAD, 3 runs (198 to 252 atoms): 1,183 to 1,533 s each on 16 vCPUs (AMD EPYC).", "r²SCAN relaxation in our DFT code (252 atoms): 1,897 s on 60 vCPUs (Intel Xeon).", "r²SCAN single point in our DFT code (252 atoms): 882 s on 60 vCPUs (AMD EPYC).", "r²SCAN relaxation in our DFT code, 2 runs (198 to 203 atoms): 1,086 to 1,294 s each on 16 vCPUs (AMD EPYC, Intel Xeon).", "r²SCAN single point in our DFT code, 2 runs (198 to 203 atoms): 151 to 322 s each on 60 vCPUs (AMD EPYC, Intel Xeon)."]}